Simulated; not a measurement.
{"formula": "LiMnPO4", "space_group": "Pnma", "property": "relaxed structure and ground state", "method": {"name": "PBE+D3", "program": "dft", "in_general": "The crystal is relaxed with density functional theory in a plane-wave PAW code, using PBE+D3, with spin. That is PBE, a GGA functional, with the D3(BJ) correction for dispersion forces. DFT starts from a learned potential's guess (PET-MAD or PET-OMat) where that lies near the starting structure, and from the starting structure too where the guess goes far. A few collinear magnetic orders are tried wherever a moment survives, and the relaxation keeps the starting symmetry unless such an order lowers it. All this is at 0 K, for perfectly ordered crystals, without zero-point energy, spin–orbit coupling or a Hubbard U."}, "caution": "Some of these results are doubtful; see the notes after them.", "values": {"volume_Å3_per_atom": 10.67, "density_g_per_cm3": 3.49, "formation_energy_eV_per_atom": -2.174, "band_gap_eV": 2.43, "least_direct_gap_eV": 2.48, "magnetic_order": "antiferromagnetic", "net_spin_moment_μB_per_formula_unit": 0.0, "largest_atomic_spin_moment_μB": 4.09}, "structure": {"cell": {"a": 10.393, "b": 6.082, "c": 4.726}, "sites": [["Li", "4a", 0, 0, 0], ["Mn", "4c", 0.2187, 0.25, 0.4722], ["P", "4c", 0.4087, 0.25, 0.9103], ["O", "4c", 0.0467, 0.25, 0.7173], ["O", "4c", 0.4065, 0.25, 0.2349], ["O", "8d", 0.1621, 0.5465, 0.2769]], "relaxed_in": "PBE+D3", "starting_structure": "a measured one from the Crystallography Open Database", "before_relaxation": {"space_group": "Pnma", "cell": {"a": 10.46, "b": 6.1, "c": 4.744}, "sites": [["Li", "4a", 0, 0, 0], ["Mn", "4c", 0.2183, 0.25, 0.4719], ["P", "4c", 0.4077, 0.25, 0.9081], ["O", "4c", 0.0439, 0.25, 0.7073], ["O", "4c", 0.4032, 0.25, 0.2336], ["O", "8d", 0.1609, 0.5492, 0.2781]]}}, "measured": ["Measured at an unlisted temperature: a = 10.460 Å, b = 6.100 Å and c = 4.744 Å (Geller and Durand, Acta Crystallographica, 1960; COD 9011037). The relaxed volume is 1.3% smaller. In the measured cell, the relaxed fractional coordinates put every atom within 0.06 Å of its measured place."], "notes_on_the_results": {"notes": ["Relaxed LiMnPO₄: space group Pnma, 28 atoms in the primitive cell, 10.67 Å³ per atom, 3.49 g/cm³", "Neighbours: Li has 6 O (2 at 2.08, 2 at 2.15 and 2 at 2.20 Å) [LiO₆ octahedron, angles 72 to 108°]. Mn has 6 O at 2.11 to 2.27 Å [MnO₆ octahedron, angles 66 to 117°]. P has 4 O (1 at 1.53, 1 at 1.56 and 2 at 1.57 Å). O1 has 1 P at 1.56 Å, 2 Li at 2.08 Å and 1 Mn at 2.13 Å. O2 has 1 P at 1.53 Å, 2 Li at 2.20 Å and 1 Mn at 2.25 Å. O3 has 1 P at 1.57 Å, 2 Mn at 2.11 and 2.27 Å and 1 Li at 2.15 Å. The shortest Li–Li distance is 3.04 Å, Li–Mn 3.30 Å and Mn–Mn 3.91 Å.", "Formation energy: −2.174 eV per atom, from bcc Li (space group Im-3m), antiferromagnetic γ-Mn (space group I4/mmm, not its usual form), black P (space group Cmce; measured enthalpies usually start from red P or else from white P, which lies higher) and O₂ molecules.", "D3's coefficients for Mn aren't steady in this crystal. As its lengths go from 85% to 102%, their change moves D3's energy by 58 meV per atom, by the program s-dftd3. In our tests of HSE06+D3, crystals in which it moved by over 8 meV per atom typically came out 2% larger in volume than in r²SCAN+rVV10, and others 3% smaller. So this cell and its energy may be false.", "Magnetism: antiferromagnetic, with no net moment. Spins are opposed in all of the Mn–Mn pairs at 3.91 Å and in none at 4.73 Å. The spins form alternating (010) layers, 3.0 Å apart. The moments within atomic spheres, whose radii are about 0.4 of each atom's shortest bond and so grow with it, are Mn ±4.09 μB.", "This is the lowest state found from 13 collinear starts. On the structure relaxed from parallel spins, rougher runs with fewer k-points give the states these energies in meV per Mn, by the share of Mn–Mn pairs that are opposed: this order (all at 3.91 Å, none at 4.72 Å and all at 5.48 Å), −39; all at 3.91 Å, none at 4.72 Å and none at 5.48 Å, −34; half at 3.91 Å, none at 4.72 Å and half at 5.48 Å, −24; half at 3.91 Å, all at 4.72 Å and half at 5.48 Å, −24; parallel, 0. With each relaxed and with the full k-points, this state lies 40 meV per Mn below parallel spins. The list leaves out further states, from −23 up.", "Band gap (PBE+D3): 2.43 eV, indirect, from the zone-boundary point k = (0, 0.5, 0) to Γ. The least direct gap is 2.48 eV, at the zone-boundary point k = (0, 0.5, 0). Here k is in the reciprocal axes of the conventional cell."], "on_the_method": {"caveats": ["D3's coefficients for Mn aren't steady in this crystal. As its lengths go from 85% to 102%, their change moves D3's energy by 58 meV per atom, by the program s-dftd3. In our tests of HSE06+D3, crystals in which it moved by over 8 meV per atom typically came out 2% larger in volume than in r²SCAN+rVV10, and others 3% smaller. So this cell and its energy may be false.", "D3's coefficients change steeply with this crystal's size, which may have given it a false cell, energy, modulus or magnetic order."]}}, "run_times": {"this_calculation": ["The learned potential PET-OMat, first guess at the structure, which DFT may not use (28 atoms): 9 s on 4 vCPUs (AMD EPYC).", "PBE+D3 single point, 10 runs (28 atoms, spin-polarised): from 12 s (30 k-points, light settings) to 19 s (24 k-points, light settings) on 4 vCPUs (AMD EPYC), summing to 2.4 min.", "PBE+D3 single point, 10 runs (spin-polarised): from 5 s (56 atoms, 12 k-points, light settings) to 12 s (28 atoms, 126 k-points) on 16 vCPUs (AMD EPYC), summing to 75 s.", "PBE+D3 relaxation, 2 runs (28 atoms, 36 k-points, spin-polarised, 7 steps): 8 to 19 s each on 16 vCPUs.", "PBE+D3 single point with band energies, 3 runs (28 atoms, 126 k-points, spin-polarised): from 15 s (bands at 16 k-points) to 24 s (bands at 73 k-points) on 16 vCPUs (AMD EPYC), summing to 54 s.", "s-dftd3, D3 dispersion energies at several volumes (28 atoms): 2 s on 4 vCPUs (AMD EPYC).", "Together these used 52 vCPU-minutes."]}}